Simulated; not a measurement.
{"formula": "Gd2NCl3", "space_group": "Pbcn", "property": "Mössbauer parameters", "of": {"nucleus": "155Gd"}, "method": {"name": "r²SCAN", "program": "dft", "known_error": "In our tests its isomer shifts missed 17 measured ones by 0.02 mm/s on average, of a range of 0.7."}, "notes": ["The parameters are for atoms at rest. Velocities are for the γ ray of 86.5 keV. The coupling is eQVzz, for the ground level's tabulated quadrupole moment Q of +1270 mb (Stone, IAEA, INDC(NDS)-0833, 2021).", "The isomer shift is against a source in SmPd₃, from the density at the nucleus by a straight line that is fitted to the measured shifts of 17 sites. Thirteen of those sites are in closely related silicides, and none is in an oxide. In our tests on three metals, Vzz was 0.4 to 1.6 times the measured one.", "Spin–orbit coupling is left out, which can move the gradients at and beside Gd. In our tests it moved some heavy elements' by next to nothing, and Bi's in Bi₂Se₃ by over half.", "The gradients are those of the magnetic state, whose order, uneven filling of the orbitals or slight distortion can give a site a gradient or an asymmetry that the structure's symmetry forbids.", "The remaining notes are on the crystal's structure and ground state.", "The gap of a halide in r²SCAN is typically 25 to 35% too narrow, by our tests.", "r²SCAN can choose the wrong magnetic order, or give one to a crystal that really has none."], "values": {"sites": {"Gd": {"isomer_shift_mm_per_s": 0.54, "quadrupole_coupling_mm_per_s": 7.6, "Vzz_1e21_V_per_m2": 17.3, "asymmetry": 0.59, "Vzz_axis": "at 90° to its shortest bond (to N)"}}}, "structure": {"cell": {"a": 13.065, "b": 6.738, "c": 6.144}, "sites": [["Gd", "8d", 0.0916, 0.1731, 0.0069], ["N", "4c", 0, 0.9905, 0.25], ["Cl", "4c", 0, 0.4992, 0.25], ["Cl", "8d", 0.2198, 0.1382, 0.3928]], "relaxed_in": "r²SCAN", "starting_structure": "a calculated one from the Materials Project"}, "ground_state": {"method": "r²SCAN", "program": "dft", "energy_above_hull_meV_per_atom": 0, "magnetic_order": "antiferromagnetic"}, "notes_on_the_results": {"notes": ["No hyperfine field is given, since in our tests at Eu and Gd its contact part was 3 to 8 times the whole measured field."]}, "run_times": {"this_property": ["r²SCAN single point with electric field gradients (24 atoms, 72 k-points, spin-polarised): 72 s on 16 vCPUs (AMD EPYC)."]}}